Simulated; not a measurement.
{"formula": "Ni2AgGa", "space_group": "P4/mmm", "property": "Bader charges", "method": {"name": "r²SCAN, with Bader's analysis of the density", "program": "our DFT code", "known_error": "In our tests on over 100 crystals, our DFT code's and VASP's mean charges of an element differed by 0.01 e in the median, and by about 0.3 e at most, in perchlorates, where our DFT code's match a calculation with all the electrons."}, "notes": ["A Bader charge is not an oxidation state: in a salt it's usually smaller, and in an alloy it also counts how the atoms share the space.", "Our own script averages the atoms' charges, and gives any maximum of the density on a bond between two like atoms of a non-metal or metalloid to those atoms.", "Electrons between the atoms, as in an electride, count as an atom's unless the density has a maximum there."], "structure": {"cell": {"a": 3.847, "c": 3.462}, "sites": [["Ni", "2e", 0, 0.5, 0.5], ["Ag", "1a", 0, 0, 0], ["Ga", "1c", 0.5, 0.5, 0]], "relaxed_in": "r²SCAN", "starting_structure": "a calculated one from the Alexandria database"}, "values": {"mean_charges_e": {"Ni": -0.09, "Ag": -0.24, "Ga": 0.42}, "mean_basin_volumes_Å3": {"Ni": 11.9, "Ag": 15.1, "Ga": 12.3}}, "ground_state": {"method": "r²SCAN", "program": "our DFT code", "energy_above_hull_meV_per_atom": 198, "magnetic_order": "none"}, "run_times": {"this_property": ["Our DFT code, r²SCAN single point with Bader charges (4 atoms, 4,056 k-points): 32 s on 4 vCPUs (Intel Xeon)."]}}